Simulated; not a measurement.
{"material": "amorphous Al₇₃Si₂₂Ba₅ oxide", "family": "silicate glasses and oxynitrides", "design": {"base": "Al", "second": "Si", "second_percent": 22, "third": "Ba", "third_percent": 5, "fourth": null, "fourth_percent": 0, "nitrogen": 0}, "nominal_atomic_percent": {"Al": 28.24, "Ba": 1.93, "O": 61.32, "Si": 8.51}, "method": "One cell of this glass, which learned potentials quenched from the melt and DFT then relaxed. One cell's values scatter about the glass's. Springs kept the hot anions from pairing. So fast a quench leaves more disorder than a real glass has, and the composition may really crystallise or unmix. VASP then calculated the cells in r²SCAN+rVV10 at one k-point, without spin. A learned potential proposes how the ions follow a strain or a field, and directions in which it slides are pinned. That can leave one cell's modulus a fifth too high. The moduli are Voigt's averages, an upper bound. Neighbours are counted within 1.32 times the cation's usual distance to its three nearest anions, and their means are over the cations. The mean bond length averages each kind of bond's median. The formation energy is from the elements' crystals and molecules, with no correction. The electrons' responses are plain r²SCAN's. The spectrum is of independent electrons on a finer mesh, with the empty bands raised by HSE06's shift. Tauc's line is fitted where α is 30,000 to 200,000 per cm, and no gap is given where it ends well below the cells' lowest transitions. The index is at 633 nm, from ε∞ in a finite field, with that spectrum's dispersion.", "check_against_measurements": {"summary": "Against measurements on dense films and bulk glasses of oxides and oxynitrides, this method's mean error, and its root-mean-square error in a change, were: density 1% low and 5% (45 cases); Young's modulus 18% low and 21% (29 cases); index 1% high and 3% (34 cases); dielectric constant κ 3% low and 37% (76 cases); Tauc gap 13% low and 23% (31 cases, and 1 with no value). Over amorphous materials of all sorts, they were 1% high and 2% for 50 bond lengths, and 1% high and 13% for 53 coordination numbers. No formation energy or thermal conductivity was compared.", "properties": {"density": {"bar": "met", "least_change_taken_as_resolved": "12%"}, "Young's modulus": {"bar": "missed, with an error in a change of 21% (23% among films), against a bar of 11% and 64% for predicting no change", "least_change_taken_as_resolved": "26%"}, "refractive index": {"bar": "missed, with an error in a change of 4.1% among films, against a bar of 3.5% and 19% for predicting no change", "least_change_taken_as_resolved": "7%"}, "dielectric constant κ": {"bar": "missed, with an error in a change of 37% (45% among films), against a bar of 15% and 90% for predicting no change", "least_change_taken_as_resolved": "57%"}, "Tauc gap": {"bar": "missed, with an error in a change of 23%, against a bar of 9% and 39% for predicting no change", "least_change_taken_as_resolved": "26%"}, "mean bond length": {"bar": "missed, with an error in a change of 2.7% among films, against a bar of 2% and 22% for predicting no change", "least_change_taken_as_resolved": "4%"}, "mean coordination number": {"bar": "missed, with an error in a change of 13% (15% among films), against a bar of 10% and 69% for predicting no change", "least_change_taken_as_resolved": "17%"}}}, "atoms_in_the_cell": {"Al": 28, "Ba": 2, "O": 62, "Si": 9}, "density_g_per_cm3": 3.048, "youngs_modulus_gpa": 115.919, "mean_coordination": 4.641, "mean_bond_length_angstrom": 1.886, "formation_energy_ev_per_atom": -3.169, "static_dielectric_constant": 7.385, "refractive_index": 1.618, "tauc_gap_ev": 6.174, "bulk_modulus_gpa": 89.014, "shear_modulus_gpa": 45.177, "electronic_dielectric_constant": 2.581, "hse06_gap_between_levels_at_gamma_ev": 5.556, "failures": [], "structure_from_the_learned_potential": {"cubic_cell_side_angstrom": 10.756, "positions_angstrom": {"Al": [[5.834, 6.739, 8.305], [3.667, 8.293, 10.607], [3.407, 5.75, 9.551], [8.684, 0.366, 8.425], [8.823, 9.93, 3.135], [3.138, 9.706, 2.78], [7.923, 8.136, 7.346], [0.802, 1.216, 7.919], [0.407, 0.683, 2.982], [2.869, 1.707, 3.576], [0.641, 7.368, 10.126], [0.533, 2.192, 0.012], [0.593, 2.951, 5.303], [8.493, 2.367, 4.094], [9.625, 3.334, 8.281], [2.723, 4.232, 1.536], [5.555, 4.282, 10.628], [1.797, 7.037, 2.034], [2.239, 9.147, 8.058], [1.52, 4.414, 7.171], [3.263, 0.597, 9.751], [9.166, 5.875, 8.301], [5.788, 0.216, 4.44], [10.534, 8.673, 7.31], [6.424, 4.19, 7.653], [3.042, 4.917, 4.193], [10.542, 4.892, 0.368], [5.65, 2.843, 3.775]], "Ba": [[9.492, 6.101, 4.613], [7.874, 7.493, 0.685]], "O": [[0.846, 7.316, 3.479], [2.936, 9.61, 9.601], [5.012, 4.348, 4.446], [9.501, 7.16, 7.213], [6.259, 6.728, 4.133], [0.569, 6.384, 0.994], [8.191, 8.071, 3.164], [5.383, 8.935, 4.941], [7.253, 10.007, 4.018], [8.974, 9.537, 7.732], [8.155, 4.306, 8.071], [4.279, 1.039, 8.439], [2.685, 4.98, 8.228], [7.57, 6.905, 8.689], [1.188, 3.644, 0.872], [6.043, 8.415, 7.498], [4.436, 1.5, 4.303], [0.062, 8.938, 10.744], [2.245, 0.452, 2.528], [9.78, 1.655, 7.764], [5.881, 2.692, 7.072], [0.994, 7.927, 8.395], [1.632, 1.454, 9.541], [3.741, 6.262, 5.154], [2.401, 6.976, 10.35], [5.609, 4.992, 9.001], [2.848, 8.437, 1.589], [3.543, 8.997, 6.955], [5.256, 8.944, 0.436], [8.882, 9.858, 1.386], [4.86, 10.212, 2.727], [7.02, 0.725, 8.397], [4.549, 7.145, 9.414], [1.19, 1.738, 4.245], [10.557, 4.676, 7.567], [10.179, 3.348, 9.976], [7.674, 3.869, 3.37], [2.431, 9.264, 4.288], [2.997, 3.361, 3.05], [5.585, 2.646, 2.027], [0.971, 10.297, 7.536], [1.627, 4.462, 5.309], [5.966, 5.677, 6.639], [2.76, 5.675, 2.559], [9.67, 3.232, 5.073], [10.029, 6.114, 9.813], [6.873, 1.739, 4.465], [8.033, 2.627, 1.131], [5.519, 0.092, 6.385], [6.731, 4.992, 0.988], [0.234, 8.479, 5.669], [5.997, 2.653, 10.249], [9.545, 0.382, 9.91], [0.16, 0.819, 1.136], [10.699, 9.755, 3.438], [9.263, 4.932, 1.583], [6.624, 0.408, 0.951], [1.296, 2.593, 6.936], [3.829, 4.605, 0.182], [9.369, 1.01, 3.373], [7.829, 8.013, 5.644], [4.059, 0.6, 0.516]], "Si": [[5.289, 5.852, 5.098], [7.892, 4.129, 1.774], [10.059, 10.29, 0.399], [6.539, 2.014, 0.865], [5.21, 10.401, 1.12], [5.028, 9.235, 6.504], [6.965, 8.291, 4.327], [0.934, 8.71, 4.286], [5.672, 1.216, 7.675]]}}, "structure_relaxed_by_dft": {"cubic_cell_side_angstrom": 10.741, "positions_angstrom": {"Al": [[5.826, 6.731, 8.298], [3.66, 8.276, 10.597], [3.402, 5.746, 9.537], [8.669, 0.374, 8.407], [8.816, 9.906, 3.129], [3.138, 9.692, 2.781], [7.914, 8.121, 7.337], [0.807, 1.213, 7.904], [0.404, 0.682, 2.984], [2.863, 1.706, 3.574], [0.634, 7.36, 10.123], [0.523, 2.2, 0.015], [0.586, 2.95, 5.294], [8.477, 2.355, 4.096], [9.614, 3.331, 8.265], [2.728, 4.229, 1.531], [5.55, 4.274, 10.603], [1.797, 7.03, 2.033], [2.231, 9.121, 8.054], [1.527, 4.415, 7.152], [3.246, 0.597, 9.739], [9.157, 5.866, 8.287], [5.773, 0.211, 4.431], [10.515, 8.66, 7.306], [6.413, 4.182, 7.634], [3.034, 4.913, 4.18], [10.521, 4.893, 0.377], [5.657, 2.834, 3.776]], "Ba": [[9.49, 6.099, 4.619], [7.847, 7.491, 0.665]], "O": [[0.859, 7.298, 3.487], [2.933, 9.594, 9.592], [5.0, 4.338, 4.429], [9.487, 7.147, 7.195], [6.253, 6.716, 4.113], [0.557, 6.386, 1.004], [8.198, 8.048, 3.158], [5.375, 8.918, 4.928], [7.234, 9.987, 3.988], [8.961, 9.523, 7.735], [8.145, 4.301, 8.044], [4.253, 1.043, 8.421], [2.702, 4.976, 8.201], [7.564, 6.895, 8.676], [1.186, 3.652, 0.869], [6.035, 8.399, 7.486], [4.43, 1.495, 4.296], [0.096, 8.948, 10.729], [2.241, 0.446, 2.53], [9.768, 1.653, 7.744], [5.847, 2.693, 7.044], [0.983, 7.911, 8.394], [1.62, 1.453, 9.531], [3.734, 6.258, 5.143], [2.393, 6.961, 10.341], [5.614, 4.989, 8.985], [2.845, 8.427, 1.59], [3.53, 8.963, 6.95], [5.249, 8.923, 0.436], [8.877, 9.839, 1.382], [4.858, 10.196, 2.722], [7.003, 0.724, 8.372], [4.543, 7.142, 9.404], [1.183, 1.737, 4.238], [10.552, 4.675, 7.564], [10.152, 3.353, 9.965], [7.632, 3.852, 3.378], [2.44, 9.253, 4.293], [2.982, 3.358, 3.045], [5.578, 2.618, 2.03], [0.976, 10.28, 7.527], [1.624, 4.458, 5.292], [5.964, 5.666, 6.619], [2.774, 5.676, 2.546], [9.649, 3.235, 5.061], [10.003, 6.112, 9.808], [6.867, 1.722, 4.473], [8.031, 2.623, 1.14], [5.492, 0.086, 6.372], [6.722, 4.984, 0.985], [0.231, 8.473, 5.668], [6.002, 2.647, 10.23], [9.523, 0.395, 9.897], [0.159, 0.833, 1.141], [10.692, 9.734, 3.429], [9.258, 4.92, 1.612], [6.624, 0.396, 0.937], [1.298, 2.593, 6.924], [3.83, 4.599, 0.176], [9.355, 0.998, 3.381], [7.815, 8.014, 5.636], [4.052, 0.605, 0.515]], "Si": [[5.282, 5.841, 5.082], [7.877, 4.127, 1.785], [10.052, 10.287, 0.399], [6.539, 2.004, 0.863], [5.205, 10.386, 1.114], [5.013, 9.212, 6.491], [6.958, 8.278, 4.31], [0.94, 8.697, 4.287], [5.648, 1.214, 7.654]]}}, "run_times": ["melt and quench on the learned potential PET-MAD-S 1.6, 6 runs (98 to 101 atoms): 6,478 to 7,321 s each on 4 vCPUs (AMD EPYC).", "r²SCAN+rVV10 relaxation in VASP, 6 runs (98 to 101 atoms): 189 to 618 s each on 16 vCPUs (AMD EPYC, Intel Xeon).", "r²SCAN response to a field in VASP, 4 runs (98 to 101 atoms): 467 to 715 s each on 16 vCPUs (AMD EPYC, Intel Xeon).", "r²SCAN+rVV10 force constants in VASP, 4 runs (98 to 101 atoms): 343 to 617 s each on 16 vCPUs (AMD EPYC, Intel Xeon).", "r²SCAN+rVV10 elastic constants in VASP, 6 runs (98 to 101 atoms): 487 to 991 s each on 16 vCPUs (AMD EPYC).", "HSE06 levels in VASP, 4 runs (98 to 101 atoms): 101 to 199 s each on 16 vCPUs (AMD EPYC, Intel Xeon).", "r²SCAN optical spectrum in VASP, 4 runs (98 to 101 atoms): 273 to 651 s each on 16 vCPUs (AMD EPYC, Intel Xeon)."]}